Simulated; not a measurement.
{"what": "The passage of one Cu atom through monolayer h-BN with a six-atom hole (one ring) whose 6 rim atoms each carry one H.", "series": ["Metals through monolayer h-BN with a six-atom hole (one ring) whose 6 rim atoms each carry one H (the metal changes)", "Cu through openings in monolayer h-BN (the opening changes)", "Cu through sheets with a six-atom hole (one ring) whose 6 rim atoms each carry one H (the sheet changes)"], "method": "Plane-wave PAW DFT in our DFT code, with a smooth cutoff about 510 eV, Gaussian smearing of 0.01 eV, a dipole correction and a search for lower electronic states at each minimum and top. Structures, and every value that names no other method, are from r²SCAN+rVV10 on Γ alone, at its own lattice constant. The values of HSE06+rVV10, rev-vdW-DF2, RPBE are single points at those structures, and not their own minima or saddles. HSE06's rVV10 has our DFT code's own fitted damping. RPBE has no dispersion. The periodic cell is neutral, with one guest, and the sheet free-standing, with no substrate, metal film or field. Energies are static, with no zero-point or thermal terms, and with collinear spin and no spin–orbit coupling.", "search": "The learned potential PET-MAD-S 1.6 proposed the structures: it dropped the atom on up to ten spots of each face (or of one, where they're alike) and put it at 16 random places in the sheet, all within 3.5 Å of the defect's middle, and relaxed 1 way through, of which 1 had its minima relaxed in DFT. The minima and tops given here were then relaxed in r²SCAN+rVV10, with every atom free and the cell fixed, the tops by a climbing elastic band. The atom was also dropped into the widest channel in r²SCAN+rVV10 itself. The path is the lowest over all those hops, which may be joined through copies by symmetry. Hops that looked far lower than the highest weren't climbed. No path was tried on which the atom stays behind in place of one of the sheet's, so a lower route may exist.", "lab_check": "The barriers are unchecked, as we found no measured one for a metal's passage through a known opening. Against related measurements, mostly on supported sheets or bulk crystals, r²SCAN+rVV10 missed two of our marks. Taking a top under the free atom's energy plus 0.3 eV as passable, it gave 4 of 5 reported outcomes (3 of them inferred with DFT's help), but not the only one that was blocked, Au at bilayer silica. For K on graphene it gave a binding 46% (0.46 eV) stronger, and a height just over 7% lower, than those on graphite, against marks of 25% and 7%. It met our marks on 6 bond lengths in graphene's holes (1.2% off on average; 4 are EXAFS fits of N-doped carbon powders) and on adatoms' sites and magnetism (5 of 6 right, but not Co's site).", "known_errors": "The search can miss a lower path or minimum. A second one, with other random starts and twice the effort, moved 5 of 58 random cases' barriers by over 0.1 eV: one down by 0.4 eV (53%), and four up by 8 to 14%. Another learned potential led DFT to a barrier over 0.1 eV lower in 2 of 27 (by 4 to 5%), and to such a deeper minimum in 1 of 28 (by 7% of its binding). Cells about twice as large moved 10 barriers by 0.05 eV on average (1.5% of their mean, but 45% of the smallest), and their binding energies by up to 7%, though the cases that depend most on the k-mesh weren't among them. In 4 cases VASP, on the same structures, differed by up to 0.02 eV in the barrier (at most 8%) and up to 0.13 eV in the binding energy (29% of that one).", "definitions": "A minimum counts if the guest has pulled none of the sheet's atoms from its place and lies within 4.3 Å of the defect's axis, or else only where no other was found. A landing is the lowest such one that an atom dropped from that side relaxed into, which can lie within the sheet, or at which the proposed paths stopped at over 0.5 Å from the middle on that side, if the way from there has the same top. A barrier is the path's top over that landing, so it leaves out the energy to get away again afterwards. The binding energy is the free atom's and the empty sheet's, less that of the deepest minimum that counts, which needn't lie on the path. A height is over the sheet's middle plane, as that lies about the atom. The solid metal is fcc Cu.", "empty_sheet": {"cell": "B33N33H6", "unstrained_lattice_constant_A": 2.499, "faces_are_alike": true, "widest_straight_channel_radius_to_the_nuclei_A": 1.73, "buckling_A": 0.03, "cell_moment_muB": {"r²SCAN+rVV10": 0.0, "HSE06+rVV10": 0.0, "rev-vdW-DF2": 0.0, "RPBE": 0.0}, "highest_filled_and_lowest_empty_level_from_the_upper_vacuum_eV": {"r²SCAN+rVV10": [-6.09, -1.19], "HSE06+rVV10": [-6.64, -1.07]}, "about": "This is the lowest form that was found from starts near the plain cut. One whose atoms have hopped to other sites could be lower.", "largest_move_as_the_opening_relaxed_A": 0.18}, "free_atom_moment_muB": {"r²SCAN+rVV10": 1.0, "HSE06+rVV10": 1.0, "rev-vdW-DF2": 1.0, "RPBE": 1.0}, "energies": {"barrier_from_above_eV": {"r²SCAN+rVV10": 0.61, "HSE06+rVV10": 0.69, "rev-vdW-DF2": 0.55, "RPBE": 0.57}, "binding_energy_eV": {"r²SCAN+rVV10": 0.65, "HSE06+rVV10": 0.3, "rev-vdW-DF2": 0.41, "RPBE": 0.0}, "top_over_the_free_atom_eV": {"r²SCAN+rVV10": -0.05, "HSE06+rVV10": 0.39, "rev-vdW-DF2": 0.14, "RPBE": 0.57}, "deepest_minimum_over_the_solid_metal_eV": {"r²SCAN+rVV10": 3.48}, "top_over_the_solid_metal_eV": {"r²SCAN+rVV10": 4.09}, "deepest_minimum_over_an_adatom_on_the_perfect_sheet_eV": {"r²SCAN+rVV10": -0.07, "HSE06+rVV10": -0.05, "rev-vdW-DF2": -0.06, "RPBE": -0.12}, "top_over_an_adatom_on_the_perfect_sheet_eV": {"r²SCAN+rVV10": 0.53, "HSE06+rVV10": 0.64, "rev-vdW-DF2": 0.49, "RPBE": 0.45}}, "agreement": {"barrier_from_above": "The 4 functionals span 0.14 eV (23% of r²SCAN+rVV10's value), and agree on the sign.", "binding_energy": "The 4 functionals span 0.65 eV (100% of r²SCAN+rVV10's value), and agree on the sign.", "top_over_the_free_atom": "The 4 functionals span 0.62 eV, and differ in sign."}, "rates": {"about": "log₁₀ of the passages a second of an atom at the upper landing, by Arrhenius's law with an assumed, and not calculated, attempt frequency of 10¹³ per second. It leaves out getting away on the far side, and the atom's leaving by easier ways.", "at_100_C": {"r²SCAN+rVV10": 4.8, "HSE06+rVV10": 3.7, "rev-vdW-DF2": 5.6, "RPBE": 5.3, "spread_in_decades": 1.9}, "at_400_C": {"r²SCAN+rVV10": 8.4, "HSE06+rVV10": 7.8, "rev-vdW-DF2": 8.9, "RPBE": 8.7, "spread_in_decades": 1.0}}, "landing_from_above": {"height_A": 1.64, "nearest_neighbours_A": {"H": [1.75], "B": [2.15]}, "guest_hirshfeld_moment_muB": 0.72, "guest_bader_charge_e": 0.06, "largest_move_of_a_sheet_atom_A": 0.22, "cell_moment_muB": {"r²SCAN+rVV10": 1.0, "HSE06+rVV10": 1.0, "rev-vdW-DF2": 1.0, "RPBE": 1.0}, "highest_filled_and_lowest_empty_level_from_the_upper_vacuum_eV": {"r²SCAN+rVV10": [-4.47, -3.14], "HSE06+rVV10": [-4.45, -2.8]}}, "top_of_the_path": {"height_A": 0.24, "nearest_neighbours_A": {"H": [1.88, 1.89, 2.04, 2.04, 2.07]}, "guest_hirshfeld_moment_muB": 0.46, "guest_bader_charge_e": 0.11, "largest_move_of_a_sheet_atom_A": 1.04, "cell_moment_muB": {"r²SCAN+rVV10": 1.0, "HSE06+rVV10": 1.0, "rev-vdW-DF2": 1.0, "RPBE": 1.0}, "highest_filled_and_lowest_empty_level_from_the_upper_vacuum_eV": {"r²SCAN+rVV10": [-3.58, -2.63], "HSE06+rVV10": [-3.72, -2.28]}, "energy_of_bending_the_sheet_alone_eV": 0.24}, "path": {"about": "From above to below, in r²SCAN+rVV10. Energies count from the landing from above, and the images' include the smearing's entropy.", "steps": [{"minimum_eV": 0.0, "height_A": 1.64, "nearest_neighbours_A": {"H": [1.75], "B": [2.15]}}, {"hop": "climbed", "top_eV": 0.61, "images_height_A": [1.64, 1.45, 1.3, 1.49, 1.17, 0.24, -1.1, -1.55, -1.64], "images_eV": [0.0, 0.03, 0.13, 0.01, 0.26, 0.61, 0.13, 0.01, 0.0], "images_cell_moment_muB": [1.0, 1.0, 1.0, 1.0, 1.0, 1.0, 1.0, 1.0, 1.0], "its_dips_relaxed": [{"minimum_eV": 0.0, "height_A": 1.66, "nearest_neighbours_A": {"H": [1.74], "B": [2.15]}}]}, {"minimum_eV": 0.0, "height_A": -1.64, "nearest_neighbours_A": {"H": [1.75], "B": [2.15]}}], "crosses_this_far_from_the_axis_A": 0.0}, "structures": {"about": "Cartesian positions in Å, from r²SCAN+rVV10, of the guest and of 24 of the sheet's atoms about its way.", "cell": [[14.996, 0.0, 0.0], [-7.498, 12.987, 0.0], [0.0, 0.0, 14.0]], "empty": ["B -1.25 3.62 0.00", "N 0.00 2.95 0.00", "B 2.51 -2.89 0.01", "N 2.56 -1.48 0.01", "B 2.53 1.46 0.01", "N 3.75 0.73 0.01", "B 1.25 3.62 0.00", "N 2.51 2.89 0.01", "B 3.76 -0.72 0.01", "N -3.75 0.73 -0.01", "B -2.51 -2.89 -0.01", "N -1.25 -3.62 -0.01", "B -3.76 -0.72 -0.01", "N -2.56 -1.48 -0.02", "B -2.53 1.46 -0.01", "N -2.51 2.89 0.00", "B 0.00 -2.92 0.00", "N 1.25 -3.62 0.00", "H 0.00 -1.73 -0.01", "H -1.69 -0.97 -0.02", "H -1.50 0.86 -0.01", "H 0.00 1.95 0.01", "H 1.50 0.86 0.01", "H 1.69 -0.97 0.02"], "landing_from_above": ["Cu 0.01 -1.47 1.64", "B -1.25 3.61 0.07", "N 0.00 2.95 0.09", "B 2.51 -2.89 -0.07", "N 2.56 -1.48 -0.14", "B 2.53 1.46 -0.01", "N 3.76 0.73 -0.04", "B 1.25 3.61 0.06", "N 2.51 2.88 0.03", "B 3.77 -0.72 -0.07", "N -3.76 0.73 -0.02", "B -2.51 -2.89 -0.05", "N -1.25 -3.61 -0.01", "B -3.77 -0.72 -0.05", "N -2.56 -1.48 -0.12", "B -2.53 1.46 0.01", "N -2.51 2.88 0.04", "B 0.00 -2.93 0.06", "N 1.25 -3.61 -0.02", "H 0.00 -1.69 -0.10", "H -1.71 -0.96 -0.17", "H -1.50 0.86 0.01", "H 0.00 1.94 0.11", "H 1.50 0.86 -0.02", "H 1.71 -0.96 -0.21"], "top_of_the_path": ["Cu 0.00 -0.03 0.25", "B -1.26 3.63 0.41", "N 0.00 2.99 0.59", "B 2.51 -2.90 -0.32", "N 2.58 -1.47 -0.31", "B 2.57 1.47 0.40", "N 3.75 0.72 0.10", "B 1.26 3.63 0.41", "N 2.51 2.89 0.35", "B 3.76 -0.72 -0.08", "N -3.75 0.72 0.11", "B -2.51 -2.89 -0.32", "N -1.25 -3.62 -0.41", "B -3.76 -0.72 -0.08", "N -2.57 -1.47 -0.30", "B -2.57 1.47 0.42", "N -2.52 2.89 0.35", "B 0.00 -2.96 -0.63", "N 1.25 -3.62 -0.41", "H 0.00 -1.83 -1.04", "H -1.69 -0.96 -0.38", "H -1.59 0.84 0.77", "H 0.00 1.99 0.72", "H 1.58 0.84 0.76", "H 1.70 -0.96 -0.39"]}, "run_times": ["relaxation with r²SCAN+rVV10 in our DFT code (2 atoms): 4 s on 8 vCPUs (AMD EPYC).", "starting structures, relaxed by the learned potential PET-MAD-S 1.6 (72 atoms): 82 s on 4 vCPUs (AMD EPYC).", "r²SCAN+rVV10 relaxations in our DFT code, with searches for lower electronic states, 11 runs (72 to 73 atoms): 33 to 120 s each on 16 vCPUs (AMD EPYC).", "a search for resting places and paths, by the learned potential PET-MAD-S 1.6 (73 atoms): 178 s on 8 vCPUs (Intel Xeon).", "r²SCAN+rVV10 climbing elastic band in our DFT code, with a search for lower electronic states at its top (73 atoms): 663 s on 16 vCPUs (AMD EPYC).", "single points in our DFT code, with searches for lower electronic states, by r²SCAN+rVV10, rev-vdW-DF2, RPBE, 4 runs (1 to 73 atoms): 37 to 155 s each on 16 vCPUs (AMD EPYC, Intel Xeon).", "HSE06+rVV10 single point in our DFT code, started from r²SCAN+rVV10's, with searches for lower electronic states, 4 runs (1 to 73 atoms): 18 to 22 s each on one H200.", "single points in our DFT code, with searches for lower electronic states, by r²SCAN+rVV10 (72 atoms): 19 s on 16 vCPUs (AMD EPYC).", "r²SCAN+rVV10 relaxation of the solid metal in our DFT code (1 atoms): 9 s on 8 vCPUs (AMD EPYC)."]}